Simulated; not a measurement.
{"formula": "Li2AgRhF8", "space_group": "Cmmm", "property": "a calculation that gave no result", "of": {"calculation": "magnetocrystalline anisotropy", "settings": {"functional": "r2SCAN", "self-consistent": false}}, "method": {"name": "magnetocrystalline anisotropy, for the crystal as relaxed in r²SCAN", "program": "dft"}, "notes": ["The remaining notes are on the crystal's structure and ground state.", "r²SCAN can choose the wrong magnetic order, or give one to a crystal that really has none."], "caution": "The crystal's structure or ground state is in some doubt; see the notes after the results.", "structure": {"cell": {"a": 6.508, "b": 6.517, "c": 6.712}, "sites": [["Li", "4k", 0, 0, 0.2318], ["Ag", "2b", 0.5, 0, 0], ["Rh", "2c", 0.5, 0, 0.5], ["F", "4g", 0.1878, 0, 0], ["F", "4h", 0.2096, 0, 0.5], ["F", "8n", 0, 0.2999, 0.2886]], "relaxed_in": "r²SCAN", "starting_structure": "a calculated one from the Alexandria database"}, "ground_state": {"method": "r²SCAN", "program": "dft", "energy_above_hull_meV_per_atom": 31, "magnetic_order": "antiferromagnetic"}, "notes_on_the_results": {"notes": ["The anisotropy is not settled, since second variation couldn't be solved, and self-consistent runs alone aren't made for an order of so low a symmetry. The finest k-mesh has 64 points, with a smearing of 0.05 eV.", "The remaining notes are on the crystal's structure and ground state.", "In its magnetic order, a distortion shifts atoms by up to 0.01 Å, which is averaged out in the structure that is given.", "Without a U, the gap in r²SCAN of a compound with moments on an open d shell can be several times too narrow.", "The ground state leaves out spin–orbit coupling, which is strong on Rh, and can change or remove the moments, and with them the order and any gap."]}, "run_times": {"this_calculation": ["r²SCAN single point with force-theorem magnetic anisotropy, stopped by an error (24 atoms, 64 k-points, spin-polarised): 27 s on 16 vCPUs (AMD EPYC).", "r²SCAN single point (24 atoms, 64 k-points, spin-polarised): 17 s on 16 vCPUs (Intel Xeon).", "pymatgen, Ewald sums of magnetic dipoles: 1 s on 4 vCPUs (AMD EPYC).", "Together these used 12 vCPU-minutes."]}}